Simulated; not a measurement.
{"material": "amorphous Hf₈₇Zr₁₃ oxide", "family": "amorphous high-κ oxides", "design": {"base": "Hf", "second": "Zr", "second_percent": 13, "third": null, "third_percent": 0, "fourth": null, "fourth_percent": 0, "nitrogen": 0}, "nominal_atomic_percent": {"Hf": 29.0, "O": 66.67, "Zr": 4.33}, "method": "One cell of this glass, which learned potentials quenched from the melt and DFT then relaxed. One cell's values scatter about the glass's. Springs kept the hot anions from pairing. So fast a quench leaves more disorder than a real glass has, and the composition may really crystallise or unmix. VASP then calculated the cells in r²SCAN+rVV10 at one k-point, without spin. A cell counts as relaxed if no force is over 0.15 eV/Å. A learned potential proposes how the ions follow a strain or a field, and directions in which it slides are pinned. That can leave one cell's modulus a fifth too high. The moduli are Voigt's averages, an upper bound. Neighbours are counted within 1.32 times the cation's usual distance to its three nearest anions, and their means are over the cations. The mean bond length averages each kind of bond's median. The formation energy is from the elements' crystals and molecules, whose runs had their own cutoff and k-meshes, with no correction. The electrons' responses are plain r²SCAN's. The spectrum is of independent electrons on a finer mesh, with the empty bands raised by HSE06's shift. Tauc's line is fitted where α is 30,000 to 200,000 per cm, and no gap is given where it ends well below the cells' lowest transitions. The index is at 633 nm, from ε∞ in a finite field, with that spectrum's dispersion.", "check_against_measurements": {"summary": "Against measurements on dense films and bulk glasses of oxides and oxynitrides, this method's mean error, and its root-mean-square error in a change, were: density 1% low and 5% (45 cases); Young's modulus 18% low and 21% (29 cases); index 1% high and 3% (34 cases); dielectric constant κ 3% low and 37% (76 cases); Tauc gap 13% low and 23% (31 cases, and 1 with no value). Over amorphous materials of all sorts, they were 1% high and 2% for 50 bond lengths, and 1% high and 13% for 53 coordination numbers. No formation energy or thermal conductivity was compared.", "properties": {"density": {"bar": "met", "least_change_taken_as_resolved": "12%"}, "Young's modulus": {"bar": "missed, with an error in a change of 21% (23% among films), against a bar of 11% and 64% for predicting no change", "least_change_taken_as_resolved": "26%"}, "refractive index": {"bar": "missed, with an error in a change of 4.1% among films, against a bar of 3.5% and 19% for predicting no change", "least_change_taken_as_resolved": "7%"}, "dielectric constant κ": {"bar": "missed, with an error in a change of 37% (45% among films), against a bar of 15% and 90% for predicting no change", "least_change_taken_as_resolved": "57%"}, "Tauc gap": {"bar": "missed, with an error in a change of 23%, against a bar of 9% and 39% for predicting no change", "least_change_taken_as_resolved": "26%"}, "mean bond length": {"bar": "missed, with an error in a change of 2.7% among films, against a bar of 2% and 22% for predicting no change", "least_change_taken_as_resolved": "4%"}, "mean coordination number": {"bar": "missed, with an error in a change of 13% (15% among films), against a bar of 10% and 69% for predicting no change", "least_change_taken_as_resolved": "17%"}}}, "atoms_in_the_cell": {"Hf": 29, "O": 68, "Zr": 5}, "density_g_per_cm3": 8.57, "youngs_modulus_gpa": 130.861, "mean_coordination": 6.382, "mean_bond_length_angstrom": 2.105, "formation_energy_ev_per_atom": -3.675, "bulk_modulus_gpa": 114.741, "shear_modulus_gpa": 49.95, "failures": [], "structure_from_the_learned_potential": {"cubic_cell_side_angstrom": 10.956, "positions_angstrom": {"Hf": [[1.862, 0.296, 4.104], [1.789, 8.697, 6.045], [10.28, 0.371, 1.323], [8.89, 8.362, 1.078], [0.268, 2.913, 3.535], [2.549, 4.153, 0.805], [0.884, 5.339, 5.539], [4.626, 10.71, 5.418], [8.933, 4.732, 7.087], [9.296, 10.621, 9.28], [9.949, 1.849, 6.25], [4.235, 1.936, 2.592], [7.517, 5.206, 9.984], [10.112, 7.62, 8.287], [3.371, 3.336, 5.975], [10.281, 4.628, 1.142], [5.849, 7.483, 0.797], [9.396, 9.915, 4.317], [6.532, 2.275, 7.74], [3.64, 8.464, 2.926], [1.119, 7.768, 10.941], [3.859, 1.841, 9.521], [7.319, 9.992, 6.702], [7.76, 6.97, 4.15], [8.058, 3.57, 4.145], [6.647, 0.634, 10.678], [1.054, 3.718, 8.785], [4.143, 9.32, 8.873], [0.432, 7.891, 3.076]], "O": [[7.28, 4.128, 8.266], [3.159, 8.094, 7.534], [8.106, 5.321, 5.348], [4.136, 8.672, 4.946], [3.946, 3.963, 2.344], [10.234, 3.343, 7.942], [4.995, 6.019, 7.796], [8.662, 6.176, 8.598], [4.86, 9.175, 1.545], [6.051, 0.764, 6.476], [5.935, 1.004, 1.618], [10.879, 9.152, 1.358], [8.59, 10.356, 2.384], [8.7, 4.123, 0.037], [3.957, 10.747, 3.336], [4.757, 7.814, 10.063], [3.501, 2.153, 0.585], [9.568, 4.204, 2.95], [1.894, 3.811, 4.657], [0.712, 4.055, 10.68], [9.334, 8.005, 3.146], [5.913, 2.313, 9.762], [10.615, 2.235, 1.648], [0.286, 6.164, 3.898], [7.149, 9.531, 0.323], [0.579, 9.098, 7.659], [4.419, 4.842, 5.33], [5.442, 9.313, 7.2], [2.387, 6.783, 5.487], [4.929, 10.873, 10.035], [9.326, 1.978, 4.153], [3.253, 0.149, 8.355], [10.346, 3.859, 5.479], [10.47, 6.676, 1.104], [2.091, 7.725, 1.851], [7.043, 8.092, 2.447], [8.886, 0.099, 5.872], [2.061, 4.439, 7.189], [2.132, 1.782, 2.832], [7.529, 0.558, 8.58], [7.213, 5.337, 2.952], [8.596, 9.149, 8.002], [1.129, 4.312, 2.164], [2.561, 10.551, 5.947], [8.694, 0.68, 0.01], [10.471, 6.204, 6.815], [1.767, 1.926, 8.947], [2.204, 9.205, 9.929], [3.243, 3.94, 9.686], [0.01, 10.908, 3.296], [9.841, 8.695, 10.114], [0.563, 6.712, 9.342], [3.86, 1.703, 4.856], [8.031, 2.834, 6.289], [2.607, 6.083, 0.006], [6.421, 10.29, 4.457], [0.154, 0.093, 10.403], [8.066, 8.574, 5.39], [10.879, 8.793, 5.055], [4.509, 2.649, 7.6], [4.64, 6.699, 2.293], [6.11, 3.072, 3.631], [5.861, 6.782, 4.729], [0.738, 1.535, 5.285], [7.743, 6.911, 0.191], [1.918, 9.151, 3.845], [5.61, 5.465, 10.758], [10.446, 0.602, 7.922]], "Zr": [[4.088, 5.837, 9.519], [5.3, 5.06, 3.446], [6.459, 10.147, 2.48], [4.387, 6.921, 6.145], [1.302, 10.787, 8.762]]}}, "structure_relaxed_by_dft": {"cubic_cell_side_angstrom": 10.92, "positions_angstrom": {"Hf": [[1.869, 0.293, 4.118], [1.804, 8.636, 6.026], [10.262, 0.364, 1.307], [8.847, 8.343, 1.061], [0.274, 2.89, 3.503], [2.548, 4.151, 0.81], [0.869, 5.323, 5.501], [4.608, 10.666, 5.443], [8.894, 4.722, 7.06], [9.283, 10.581, 9.235], [9.916, 1.851, 6.228], [4.233, 1.93, 2.58], [7.457, 5.193, 9.942], [10.07, 7.586, 8.241], [3.332, 3.312, 5.967], [10.245, 4.613, 1.137], [5.821, 7.443, 0.802], [9.37, 9.896, 4.295], [6.522, 2.263, 7.717], [3.633, 8.425, 2.947], [1.104, 7.743, 10.887], [3.848, 1.861, 9.481], [7.298, 9.944, 6.672], [7.751, 6.948, 4.127], [8.032, 3.537, 4.125], [6.625, 0.624, 10.644], [1.057, 3.772, 8.761], [4.112, 9.3, 8.862], [0.433, 7.875, 3.055]], "O": [[7.273, 4.095, 8.24], [3.154, 7.993, 7.546], [8.073, 5.296, 5.316], [4.077, 8.63, 4.988], [3.92, 3.942, 2.359], [10.218, 3.358, 7.903], [5.078, 6.011, 7.796], [8.611, 6.165, 8.562], [4.839, 9.135, 1.554], [6.048, 0.769, 6.439], [5.916, 0.998, 1.617], [10.84, 9.143, 1.35], [8.551, 10.334, 2.383], [8.668, 4.125, 0.02], [3.976, 10.691, 3.351], [4.745, 7.804, 10.039], [3.487, 2.163, 0.578], [9.523, 4.173, 2.931], [1.883, 3.792, 4.639], [0.717, 4.02, 10.666], [9.304, 7.999, 3.127], [5.899, 2.308, 9.733], [10.585, 2.238, 1.621], [0.255, 6.139, 3.864], [7.105, 9.491, 0.326], [0.571, 9.065, 7.636], [4.416, 4.802, 5.337], [5.405, 9.308, 7.184], [2.39, 6.74, 5.433], [4.901, 10.837, 10.025], [9.296, 1.943, 4.131], [3.268, 0.174, 8.311], [10.297, 3.841, 5.437], [10.451, 6.666, 1.101], [2.093, 7.762, 1.825], [7.018, 8.062, 2.44], [8.854, 0.097, 5.865], [2.076, 4.487, 7.161], [2.132, 1.75, 2.807], [7.512, 0.554, 8.556], [7.182, 5.312, 2.927], [8.568, 9.107, 7.988], [1.129, 4.302, 2.172], [2.539, 10.504, 5.972], [8.674, 0.63, 0.015], [10.429, 6.198, 6.77], [1.77, 1.968, 8.846], [2.196, 9.186, 9.863], [3.227, 3.955, 9.649], [0.019, 10.891, 3.288], [9.829, 8.65, 10.081], [0.552, 6.639, 9.297], [3.811, 1.672, 4.857], [8.008, 2.825, 6.257], [2.568, 6.088, 0.01], [6.401, 10.191, 4.479], [0.169, 0.099, 10.34], [8.068, 8.52, 5.391], [10.853, 8.765, 5.036], [4.5, 2.651, 7.571], [4.605, 6.669, 2.309], [6.062, 3.034, 3.621], [5.849, 6.772, 4.706], [0.748, 1.535, 5.281], [7.714, 6.883, 0.188], [1.917, 9.124, 3.852], [5.551, 5.457, 10.727], [10.412, 0.626, 7.877]], "Zr": [[4.04, 5.869, 9.457], [5.276, 5.035, 3.445], [6.418, 10.109, 2.494], [4.394, 6.862, 6.14], [1.307, 10.785, 8.683]]}}, "run_times": ["melt and quench on the learned potential PET-MAD-S 1.6 (with VASP's single points, to correct its pressure), 6 runs (99 to 102 atoms): 4,209 to 8,141 s each on 4 vCPUs (AMD EPYC, Intel Xeon).", "r²SCAN+rVV10 relaxation in VASP, 6 runs (99 to 102 atoms): 254 to 940 s each on 16 vCPUs (AMD EPYC, Intel Xeon).", "r²SCAN response to a field in VASP, 4 runs (99 to 102 atoms): 921 to 1,186 s each on 16 vCPUs (AMD EPYC, Intel Xeon).", "r²SCAN+rVV10 force constants in VASP, 4 runs (99 to 102 atoms): 488 to 1,059 s each on 16 vCPUs (AMD EPYC, Intel Xeon).", "r²SCAN+rVV10 elastic constants in VASP, 6 runs (99 to 102 atoms): 824 to 1,616 s each on 16 vCPUs (AMD EPYC, Intel Xeon).", "HSE06 levels in VASP, 4 runs (99 to 102 atoms): 226 to 343 s each on 16 vCPUs (AMD EPYC).", "r²SCAN optical spectrum in VASP, 4 runs (99 to 102 atoms): 617 to 1,105 s each on 16 vCPUs (AMD EPYC, Intel Xeon)."]}